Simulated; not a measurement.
{"formula": "InVF3", "space_group": "C2/m", "property": "altermagnetism and spin splitting", "method": {"name": "r²SCAN+U+rVV10 (U = 1 eV on V)", "program": "dft", "known_error": "Its classing of a given order agreed with a second analysis for all 137 antiferromagnets in our tests, so it is as sure as the calculated order and structure."}, "notes": ["In the calculated order, spins are opposed in all of the V–V pairs at 3.03 Å and in none at 4.15 Å. The real crystal's pattern can be another.", "The remaining notes are on the crystal's structure and ground state.", "In our tests on five chlorides and bromides, the gap in r²SCAN with a U was up to 1.5 eV too narrow. We have tested no fluoride, whose gap may be several eV too narrow.", "r²SCAN+U+rVV10 can choose the wrong magnetic order, or give one to a crystal that really has none."], "caution": "The crystal's structure or ground state is in some doubt; see the notes after the results.", "structure": {"cell": {"a": 9.675, "b": 4.147, "c": 8.734, "beta": 108.85}, "sites": [["In", "4i", 0.1464, 0, 0.3537], ["V", "4i", 0.3696, 0, 0.0603], ["F", "4i", 0.1411, 0, 0.9527], ["F", "4i", 0.3408, 0, 0.2776], ["F", "4i", 0.4044, 0, 0.8349]], "relaxed_in": "r²SCAN+U+rVV10 (U = 1 eV on V)", "starting_structure": "a calculated one from the Alexandria database"}, "values": {"is_altermagnet": false, "largest_spin_moment_within_a_sphere_μB": 2.18}, "ground_state": {"method": "r²SCAN+U+rVV10", "program": "dft", "energy_above_hull_meV_per_atom": 100, "magnetic_order": "antiferromagnetic"}, "notes_on_the_results": {"notes": ["It isn't an altermagnet, since an inversion takes one spin's atoms to the other's, which makes the two spins' bands the same at every k-point. None of the orders that were searched is one.", "The remaining notes are on the crystal's structure and ground state.", "The crystal's relaxation moved far from the starting structure.", "Another structure of this formula, one from Alexandria in space group Pm-3m, lies 40 meV per atom below the crystal."]}}